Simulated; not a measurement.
{"formula": "Y4SbTe3", "space_group": "I4/mmm", "property": "orbital make-up of the electronic states", "method": {"name": "r²SCAN+rVV10, with Löwdin's projections of the states", "program": "our DFT code", "known_error": "In our tests on 61 crystals, our DFT code and VASP agreed within 0.05 eV on a centre and 1 point on a share nine times in ten, but another choice of orbitals often changes a share by 10 to 60% of itself, and typically moves a centre by 0.1 eV, or by 0.3 for an early metal's d and 0.7 for a metal's p."}, "notes": ["Our DFT code projects the states on free atoms' orbitals, made orthogonal by Löwdin's method, and our own script averages over energy, so counts and shares are approximate.", "A shell's centre is the mean energy of the middle 80% of its filled states, over all its element's atoms, and its marks are the means around their 10% and 90% points. Its count includes its share of the bonds, so a formally empty shell has one too.", "Energies are from the Fermi level, and states are counted down to −17 eV. A shell may have gaps between its marks, so its centre is a mean and needn't be a level. Weight in a distant band can pull a mark far out, and the centre too.", "Densities of states are of both spins, and are converged to about 5%, except beside narrow peaks and in dips. Those at the Fermi level are averaged over about 0.1 eV, so beside a steep edge they take in its tail.", "The rest of the states lies in shells that aren't named, such as most elements' outer s, or in no orbital, as between the atoms. Most metals' empty p shells aren't projected on, so their neighbours' counts and shares take in part of that weight.", "The d shell of Y is wide enough to take in part of the neighbours' states, so its weight in the filled states and at the Fermi level can be too high.", "These states are calculated without spin–orbit coupling, which would split Sb 5p and Te 5p."], "values": {"filled_shells": {"Y 4d": {"electrons_per_atom": 2.2, "centre_eV": null, "lower_mark_eV": null, "upper_mark_eV": -0.3}, "Sb 5s": {"electrons_per_atom": 1.5, "centre_eV": -10.17, "lower_mark_eV": -10.3, "upper_mark_eV": -9.4}, "Sb 5p": {"electrons_per_atom": 3.9, "centre_eV": -3.2, "lower_mark_eV": -4.9, "upper_mark_eV": -2.5}, "Te 5s": {"electrons_per_atom": 1.6, "centre_eV": -12.95, "lower_mark_eV": -13.3, "upper_mark_eV": -12.7}, "Te 5p": {"electrons_per_atom": 4.5, "centre_eV": -4.65, "lower_mark_eV": -5.7, "upper_mark_eV": -3.5}}, "states_at_the_fermi_level_per_eV_per_atom": 0.49, "mean_states_per_eV_per_atom_in_ranges_from_the_fermi_level": {"−1.5 to 0 eV": 0.25, "−0.3 to 0 eV": 0.43, "0 to 0.3 eV": 0.51, "0 to 1.5 eV": 0.85}, "shares_at_the_fermi_level_percent": {"Y 4d": 84, "Te 5p": 6, "Sb 5p": 2, "Te 5s": 1, "the rest": 7}, "states_at_the_fermi_level_per_eV_per_atom_of_its_element": {"Y 4d": 0.82, "Sb 5s": 0.005, "Sb 5p": 0.095, "Te 5s": 0.007, "Te 5p": 0.075}}, "structure": {"cell": {"a": 6.146, "c": 12.316}, "sites": [["Y", "4c", 0, 0.5, 0], ["Y", "4e", 0, 0, 0.2438], ["Sb", "2a", 0, 0, 0], ["Te", "2b", 0, 0, 0.5], ["Te", "4d", 0, 0.5, 0.25]], "relaxed_in": "r²SCAN+rVV10", "starting_structure": "a calculated one from the Alexandria database"}, "ground_state": {"method": "r²SCAN+rVV10", "program": "our DFT code", "energy_above_hull_meV_per_atom": 12, "magnetic_order": "none"}, "notes_on_the_results": {"notes": ["Part of Y 4d lies far down, among the s bands, which pull its lower mark down to −9.0 eV, and can pull its centre too, which comes out at −3.38 eV, so neither is given as a value.", "Within 1.5 eV of the Fermi level the density of states, per eV and atom and averaged over about 0.1 eV, is highest (1.38) at the upper end of that range. Within 1.5 eV of the Fermi level it is lowest (0.062) at the lower end of that range."]}, "run_times": {"this_property": ["Our DFT code, r²SCAN+rVV10 single point with density of states (8 atoms, 7×7×7 k-mesh, 12×12×12 k-mesh for the density of states): 22 s on 16 vCPUs (AMD EPYC)."]}}